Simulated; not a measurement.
{"material": "amorphous SiO₂/largely crystalline HfO₂ with an oxide layer of Tm, at 3.6×10¹⁴ cations/cm²", "family": "thinner and thicker dipole layers between amorphous silica and largely crystalline hafnia", "design": {"dopant": "Tm", "codopant": null, "share": 50, "cations": 4}, "added_cations_1e14_per_cm2": {"Tm": 3.63}, "method": "Learned potentials made this structure. NEP89 quenched the two films, and PET-MAD relaxed them, and then, with every mass set to 25 u, melted the middle of the stack at 5000 K, held it at 3200 K for 4.5 ps, cooled it to 1400 K in 9 ps and then to 100 K, and relaxed it. r²SCAN in our DFT code at 500 eV (PAW, Γ point, dipole correction) then relaxed it for up to 12 steps, towards 0.12 eV/Å. Atoms tagged 0 stayed where the potentials put them, and those tagged 2 moved as one body. The undoped stacks' and crystalline oxides' values were calculated beforehand in our DFT code, with the same PAW files. A threshold shift is the vacuum step of a blank, which is the same stack with a layer of HfO₂, less this stack's. The learned potential is poor for open 4f shells, so it melted Lu in place of Tm, and only the DFT relaxation tells the two apart. There Tm is trivalent, with its 4f electrons held in the core, so their levels are left out of the gap. The blank's layer has as many cations as this one. What HSE06 adds to the blank is taken from a blank with eight. No cell was tested for whether bonds still join the silica to the hafnia.", "check_against_measurements": "At this dose the method failed its check. With La, Al and Y, mean shifts from the blank were 0.165 V off, where predicting no shift gives 0.166, though the three came out in the measured order. From the stack with no layer, which wasn't the check's zero, they were 0.05 V off. The measured values were interpolated or scaled from other doses, and the other elements and quantities are unchecked at this one. No measured shift was compared for Tm.", "limits": "There is no silicon channel, gate metal or fixed charge, and the layer was put at the interface by hand. The potentials have no explicit long-range electrostatics. PET-MAD's energies favour large dipoles more than r²SCAN's do, so it probably exaggerates differences between layers. The slab's free faces can set its gap. The melt's height is fixed by an assumed volume for each oxide, which the added thickness mostly repeats.", "note": "This is one small glass. Its step scatters from glass to glass by 0.6 to 1.2 V, depending on the layer, so only the mean of many is a prediction. A state's shares are as our DFT code divides it among the atoms, and another division would give other shares.", "caution": "Some of these results are doubtful; see the notes after them.", "zero_of_the_shifts": "The blank only adds HfO₂ to HfO₂, which should shift nothing, yet its vacuum step lies 0.21 ± 0.05 V from that of the stack with no layer, for an unknown cause. So the zero of these shifts is unsure by about that much, and those from the blank were mostly more negative than the measured ones. This layer's mean shift is negative from the blank and positive from the stack with no layer, so the calculation doesn't show which way it moves a threshold.", "threshold_shift_of_all_cells_V": {"mean": -0.012, "standard_error": 0.068, "cells": 128, "mean_from_the_stack_with_no_layer": 0.201}, "r2SCAN": {"vacuum_step_hafnia_less_silica_eV": -1.235, "slab_gap_eV": 4.554, "highest_filled_state_shares": {"O": 0.95, "Si": 0.0, "Hf": 0.04, "Tm": 0.0}, "lowest_empty_state_shares": {"O": 0.39, "Si": 0.0, "Hf": 0.61, "Tm": 0.0}, "threshold_shift_V": -0.432, "largest_force_left_eV_per_angstrom": 0.07, "dopants": {"Tm": {"effective_coordination_number": 5.22, "oxygen_bond_angstrom": 2.19, "share_of_its_oxygens_on_Si": 0.53, "share_of_its_oxygens_on_Hf": 0.53}}, "Si_O_Si_bridges": 41, "oxygens_on_one_Si": 14, "O_O_bonds": 0}, "structure_from_the_learned_potentials": {"cell_angstrom": [10.5, 10.5, 28.0], "elements": "O O O Si O O Si O O Si Si Si O O Si Si O Si O Si O Si Si Si O O Si O Si O O O Si Si O O Si O O Si O O Si O O O O O O O O O O Si O Si Si O O Si O O O O O O O O Si O O O O O O O Hf Hf Hf Hf Hf Hf O Hf O Hf O O O O Hf O Hf O O O Hf O O Hf O O O O O O Hf Hf O O O O Hf Hf O O O O O O O O O O Hf O O O O O Hf Hf Hf Hf O Hf O Hf O O O O O Hf O O Tm Tm O Tm Tm O O O", "tags": "1001000010000011101111011111001000101000010000101111001100011000011101012112222121111112122211222211221111112121212121112122212122112222121212211111111111", "positions_angstrom": [[0.238, 7.758, 12.445], [1.394, 6.51, 7.57], [8.62, 4.161, 5.313], [0.737, 6.77, 11.227], [8.257, 10.079, 8.852], [5.277, 7.773, 5.785], [3.845, 8.242, 6.352], [9.301, 0.424, 6.751], [5.219, 8.468, 10.162], [4.896, 7.31, 9.063], [1.675, 0.043, 8.938], [8.517, 4.153, 8.441], [9.757, 8.275, 7.484], [2.667, 0.768, 7.901], [8.773, 10.16, 10.417], [6.938, 2.025, 11.274], [3.059, 1.052, 12.511], [6.628, 7.547, 6.638], [4.277, 6.072, 9.928], [2.867, 1.737, 11.079], [4.012, 2.23, 10.079], [8.326, 6.028, 14.234], [4.367, 3.67, 6.356], [1.747, 4.18, 12.359], [7.886, 9.146, 11.339], [6.812, 6.182, 11.293], [7.782, 4.93, 11.448], [9.548, 5.696, 15.204], [2.022, 5.938, 6.188], [6.277, 7.185, 8.205], [8.331, 1.118, 11.168], [3.202, 4.806, 6.221], [3.911, 0.792, 6.891], [8.727, 9.536, 7.402], [6.494, 2.325, 9.733], [3.847, 7.892, 7.956], [10.073, 8.216, 13.913], [3.892, 2.138, 5.933], [4.679, 3.568, 7.945], [0.535, 7.675, 8.291], [0.061, 2.708, 6.482], [8.63, 5.311, 12.796], [7.195, 4.681, 5.983], [7.486, 8.92, 6.571], [1.434, 8.998, 8.534], [0.747, 5.16, 5.471], [10.022, 9.837, 13.682], [3.81, 9.864, 6.11], [0.084, 7.071, 9.772], [10.31, 9.95, 10.773], [8.543, 7.67, 13.951], [2.193, 2.429, 16.371], [7.202, 4.192, 7.521], [10.064, 4.243, 6.132], [7.174, 3.491, 11.892], [3.634, 6.316, 11.441], [5.148, 2.332, 8.873], [7.341, 6.294, 5.922], [0.371, 0.977, 8.737], [1.086, 3.194, 15.406], [2.255, 0.317, 10.421], [2.702, 7.331, 5.598], [9.688, 4.899, 7.584], [8.979, 2.593, 8.557], [5.714, 4.137, 5.505], [2.293, 7.234, 11.14], [0.654, 5.23, 11.732], [8.453, 4.727, 9.959], [9.943, 1.676, 7.606], [4.517, 7.129, 12.475], [5.21, 1.019, 7.887], [0.602, 7.831, 15.079], [10.013, 0.85, 22.687], [6.897, 5.786, 14.953], [4.173, 9.384, 16.612], [1.264, 3.244, 20.671], [3.016, 4.661, 21.152], [1.264, 1.998, 22.259], [8.27, 7.243, 22.262], [1.347, 3.239, 18.394], [6.516, 4.662, 21.152], [8.462, 8.6, 18.381], [5.205, 6.76, 17.74], [8.445, 3.118, 18.609], [5.08, 1.495, 17.851], [6.212, 7.984, 11.79], [6.495, 4.217, 19.008], [8.275, 8.492, 20.68], [7.707, 1.626, 17.547], [1.266, 5.771, 20.872], [10.017, 9.907, 21.165], [1.267, 8.493, 20.679], [2.353, 8.539, 15.758], [10.068, 4.5, 18.979], [10.02, 8.539, 22.642], [3.015, 8.541, 22.635], [8.265, 1.996, 22.257], [3.014, 3.294, 22.627], [0.812, 4.353, 16.603], [3.311, 0.79, 17.093], [10.014, 3.292, 22.632], [4.765, 0.523, 20.868], [10.026, 9.776, 19.1], [1.532, 10.012, 16.828], [7.77, 1.119, 14.988], [8.244, 4.293, 17.034], [4.591, 3.308, 18.597], [9.791, 5.712, 17.166], [4.767, 5.775, 20.864], [2.968, 4.48, 18.977], [6.513, 3.292, 22.623], [4.399, 1.191, 15.348], [3.013, 9.909, 21.161], [6.496, 5.52, 16.924], [3.02, 6.098, 22.68], [6.534, 9.285, 18.862], [8.267, 0.519, 20.873], [10.166, 2.057, 18.044], [10.4, 2.14, 15.194], [1.536, 3.816, 13.938], [3.015, 0.853, 22.683], [2.735, 9.291, 13.902], [1.263, 0.521, 20.874], [4.763, 3.249, 20.669], [6.515, 9.91, 21.161], [10.308, 7.359, 18.234], [6.517, 6.099, 22.68], [5.256, 3.915, 16.727], [8.271, 3.244, 20.671], [8.268, 5.772, 20.868], [9.244, 0.947, 16.394], [4.726, 8.514, 18.384], [4.764, 1.999, 22.253], [4.768, 7.245, 22.259], [10.016, 6.097, 22.685], [10.017, 4.659, 21.157], [3.078, 9.684, 19.041], [1.267, 7.244, 22.263], [2.823, 1.935, 18.74], [6.518, 8.541, 22.632], [7.99, 6.792, 17.573], [4.766, 8.497, 20.676], [6.513, 0.852, 22.681], [1.24, 8.755, 18.581], [1.736, 2.873, 11.37], [8.858, 9.547, 16.715], [6.15, 2.062, 16.076], [7.841, 10.424, 13.243], [2.436, 7.537, 17.488], [4.495, 0.03, 13.652], [1.31, 9.903, 12.315], [6.14, 9.193, 13.416], [3.184, 4.901, 12.11], [6.088, 1.161, 12.337]]}, "structure_after_r2SCAN": {"cell_angstrom": [10.5, 10.5, 28.0], "elements": "O O O Si O O Si O O Si Si Si O O Si Si O Si O Si O Si Si Si O O Si O Si O O O Si Si O O Si O O Si O O Si O O O O O O O O O O Si O Si Si O O Si O O O O O O O O Si O O O O O O O Hf Hf Hf Hf Hf Hf O Hf O Hf O O O O Hf O Hf O O O Hf O O Hf O O O O O O Hf Hf O O O O Hf Hf O O O O O O O O O O Hf O O O O O Hf Hf Hf Hf O Hf O Hf O O O O O Hf O O Tm Tm O Tm Tm O O O", "tags": "1001000010000011101111011111001000101000010000101111001100011000011101012112222121111112122211222211221111112121212121112122212122112222121212211111111111", "positions_angstrom": [[0.368, 7.772, 12.417], [1.394, 6.51, 7.57], [8.62, 4.161, 5.313], [0.78, 6.782, 11.172], [8.257, 10.079, 8.852], [5.277, 7.773, 5.785], [3.845, 8.242, 6.352], [9.301, 0.424, 6.751], [5.193, 8.452, 10.184], [4.896, 7.31, 9.063], [1.675, 0.043, 8.938], [8.517, 4.153, 8.441], [9.757, 8.275, 7.484], [2.667, 0.768, 7.901], [8.784, 10.081, 10.397], [7.001, 1.974, 11.252], [3.033, 1.16, 12.486], [6.628, 7.547, 6.638], [4.329, 6.017, 9.85], [2.844, 1.764, 11.021], [4.014, 2.243, 10.062], [8.451, 6.066, 14.06], [4.367, 3.67, 6.356], [1.758, 4.158, 12.18], [7.9, 9.025, 11.274], [6.712, 6.054, 11.262], [7.788, 4.893, 11.394], [9.717, 5.707, 14.944], [2.022, 5.938, 6.188], [6.277, 7.185, 8.205], [8.358, 1.027, 11.149], [3.202, 4.806, 6.221], [3.911, 0.792, 6.891], [8.727, 9.536, 7.402], [6.498, 2.322, 9.739], [3.847, 7.892, 7.956], [10.217, 8.201, 13.892], [3.892, 2.138, 5.933], [4.679, 3.568, 7.945], [0.535, 7.675, 8.291], [0.061, 2.708, 6.482], [8.724, 5.399, 12.61], [7.195, 4.681, 5.983], [7.486, 8.92, 6.571], [1.434, 8.998, 8.534], [0.747, 5.16, 5.471], [10.137, 9.828, 13.695], [3.81, 9.864, 6.11], [0.056, 7.09, 9.757], [10.328, 9.899, 10.738], [8.652, 7.728, 13.858], [2.368, 2.431, 16.143], [7.202, 4.192, 7.521], [10.064, 4.243, 6.132], [7.305, 3.423, 11.889], [3.655, 6.242, 11.34], [5.148, 2.332, 8.873], [7.341, 6.294, 5.922], [0.371, 0.977, 8.737], [1.242, 3.168, 15.191], [2.29, 0.308, 10.4], [2.702, 7.331, 5.598], [9.688, 4.899, 7.584], [8.979, 2.593, 8.557], [5.714, 4.137, 5.505], [2.34, 7.165, 10.997], [0.675, 5.238, 11.641], [8.462, 4.75, 9.924], [9.943, 1.676, 7.606], [4.495, 7.028, 12.438], [5.21, 1.019, 7.887], [0.746, 7.789, 15.046], [10.213, 0.899, 22.37], [7.022, 5.807, 14.742], [4.372, 9.379, 16.305], [1.464, 3.292, 20.354], [3.217, 4.709, 20.835], [1.464, 2.046, 21.942], [8.47, 7.291, 21.945], [1.541, 3.26, 18.128], [6.716, 4.71, 20.835], [8.644, 8.611, 18.093], [5.405, 6.791, 17.508], [8.644, 3.139, 18.303], [5.271, 1.516, 17.575], [6.197, 7.876, 11.777], [6.692, 4.273, 18.695], [8.475, 8.54, 20.363], [7.895, 1.638, 17.282], [1.466, 5.82, 20.555], [10.217, 9.955, 20.848], [1.468, 8.541, 20.362], [2.596, 8.474, 15.52], [10.258, 4.536, 18.685], [10.22, 8.587, 22.324], [3.215, 8.589, 22.318], [8.465, 2.044, 21.94], [3.214, 3.342, 22.31], [0.968, 4.349, 16.343], [3.485, 0.791, 16.855], [10.214, 3.34, 22.315], [4.965, 0.571, 20.551], [10.208, 9.834, 18.767], [1.741, 9.989, 16.523], [7.976, 1.148, 14.752], [8.444, 4.309, 16.738], [4.764, 3.322, 18.297], [9.988, 5.75, 16.906], [4.967, 5.824, 20.547], [3.152, 4.511, 18.665], [6.713, 3.34, 22.306], [4.553, 1.221, 15.123], [3.214, 9.957, 20.844], [6.672, 5.526, 16.723], [3.22, 6.146, 22.363], [6.728, 9.325, 18.558], [8.468, 0.567, 20.556], [10.359, 2.078, 17.765], [10.596, 2.082, 14.944], [1.654, 3.816, 13.756], [3.215, 0.901, 22.366], [2.822, 9.258, 13.671], [1.463, 0.569, 20.557], [4.963, 3.297, 20.352], [6.715, 9.958, 20.844], [10.487, 7.388, 18.0], [6.717, 6.147, 22.362], [5.421, 3.945, 16.451], [8.471, 3.292, 20.354], [8.468, 5.82, 20.551], [9.436, 0.927, 16.154], [4.92, 8.55, 18.103], [4.964, 2.047, 21.936], [4.968, 7.293, 21.942], [10.216, 6.145, 22.368], [10.217, 4.707, 20.84], [3.277, 9.76, 18.723], [1.467, 7.292, 21.946], [3.022, 1.963, 18.487], [6.718, 8.589, 22.315], [8.19, 6.805, 17.292], [4.966, 8.546, 20.359], [6.713, 0.9, 22.364], [1.419, 8.785, 18.282], [1.653, 2.854, 11.196], [8.993, 9.521, 16.398], [6.337, 2.098, 15.787], [7.933, 10.234, 13.208], [2.664, 7.544, 17.286], [4.567, 0.036, 13.461], [1.324, 10.001, 12.294], [6.166, 9.098, 13.373], [3.222, 4.792, 11.913], [6.127, 1.107, 12.288]]}, "notes_on_the_results": {"known_limit": "Where our DFT code holds a lanthanide's 4f shell in the core, it uses pslibrary's PAW files with an added f projector. That projector was set by agreement with VASP, so a repeat in VASP isn't wholly independent. "}, "run_times": ["melt and quench of 2 cells with the learned potential PET-MAD, 64 runs (154 atoms): 1,906 to 5,126 s each on 4 vCPUs (AMD EPYC, Intel Xeon).", "r²SCAN relaxation in our DFT code, 128 runs (154 atoms): 114 to 823 s each on 16 vCPUs (AMD EPYC, Intel Xeon).", "HSE06 single point in our DFT code, 4 runs (154 atoms): 477 to 564 s each on 16 vCPUs (AMD EPYC)."]}